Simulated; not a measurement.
{"formula": "RbPbMnCl5", "space_group": "C2/c", "property": "magnetic ordering temperature, exchange couplings and magnons", "method": {"name": "r²SCAN+U+rVV10 (U = 1.7 eV on Mn) fit to collinear orders' energies, with a classical Monte Carlo", "program": "The DFT code and UppASD 6.0.2", "known_error": "On oxides and fluorides with a U it was mostly too low, and came within a quarter of the measured ordering temperature for 7 of 9 in our first test but only 1 of 11 in a second, where it gave 0.1 to 2 times the measured one, and it was far too high for a ferromagnetic iodide."}, "notes": ["These values belong to the calculated collinear order, which may well not be the real one, and another order would have others.", "The couplings are from the energies of collinear orders, with the relaxed crystal held. 15 runs were made, in cells of up to 32 atoms. The k-meshes have 12 to 27 points.", "The model leaves out anisotropy, which can hold a collinear order against a small gain.", "The Curie–Weiss temperature is much rougher than an ordering temperature, and can have the wrong sign where couplings compete.", "A coupling's neighbours are the number of such pairs that an atom of its first site has, on average.", "With the same couplings, quantum spins S would have mean-field and Curie–Weiss temperatures (S + 1)/S times as large as these classical ones.", "With a U the couplings and magnons may still be too strong. Classical spins order too low, which can hide that in the temperature.", "The values leave out spin–orbit coupling.", "The remaining notes are on the crystal's structure and ground state.", "In our tests on five chlorides and bromides, the gap in r²SCAN with a U was up to 1.5 eV too narrow.", "With spin–orbit coupling a gap in r²SCAN+U+rVV10 is usually too narrow, so it needn't be nearer the real one than the gap without.", "r²SCAN+U+rVV10 can choose the wrong magnetic order, or give one to a crystal that really has none."], "caution": "Some of these results are doubtful; see the notes after them.", "structure": {"cell": {"a": 9.021, "b": 12.526, "c": 9.805, "beta": 112.68}, "sites": [["Rb", "4e", 0, 0.3559, 0.25], ["Pb", "4a", 0, 0, 0], ["Mn", "4e", 0, 0.6846, 0.25], ["Cl", "4e", 0, 0.1038, 0.25], ["Cl", "8f", 0.125, 0.2085, 0.6263], ["Cl", "8f", 0.1712, 0.4276, 0.9443]], "relaxed_in": "r²SCAN+U+rVV10 (U = 1.7 eV on Mn)", "starting_structure": "a calculated one from the Alexandria database"}, "values": {"neel_temperature_K": null, "mean_field_temperature_K": null, "curie_weiss_temperature_K": -3.9, "model_keeps_the_order": false, "magnon_bandwidth_meV": null, "mean_spins_with_what_they_induce_μB": {"Mn": 5.0}, "chief_couplings": [{"pair": "Mn–Mn", "distance_Å": 5.48, "neighbours": 2, "spins": "opposed", "J_meV": -0.08}, {"pair": "Mn–Mn", "distance_Å": 6.74, "neighbours": 2, "spins": "opposed", "J_meV": 0.01}, {"pair": "Mn–Mn", "distance_Å": 7.72, "neighbours": 4, "spins": "parallel", "J_meV": -0.04}, {"pair": "Mn–Mn", "distance_Å": 8.01, "neighbours": 2, "spins": "opposed", "J_meV": -0.01}, {"pair": "Mn–Mn", "distance_Å": 9.02, "neighbours": 2, "spins": "parallel", "J_meV": -0.01}, {"pair": "Mn–Mn", "distance_Å": 9.3, "neighbours": 2, "spins": "opposed", "J_meV": -0.32}]}, "ground_state": {"method": "r²SCAN+U+rVV10", "program": "dft", "energy_above_hull_meV_per_atom": 86, "magnetic_order": "antiferromagnetic"}, "notes_on_the_results": {"notes": ["They are fitted to E = −Σ J e·e over pairs of unit vectors, so a positive J favours parallel spins. There are 6 couplings, out to 9.3 Å, which take in those of longer bonds. The fit misses the energies by 0.00 meV per spin, where those energies span 0.84 meV per spin.", "All of one atom's couplings add up to: Mn +0.62 meV. In such a sum each counts as positive where it favours this order. In the model, parallel spins lie 0.81 meV per spin above this order, with the structure held.", "Cooled in UppASD, the model ends in another collinear order, 0.03 meV per spin below this order. That gain is 9.2% of the cooled state's energy. In that state the Mn–Mn pairs at 5.48 Å that are opposed in this order have a mean cosine of 0.00, and the Mn–Mn pairs at 7.72 Å that are parallel in this order have a mean cosine of 0.00.", "In a classical Monte Carlo (UppASD) the cooled state orders at 0.70 K, against 2.6 K in mean field. Since that state isn't the collinear order that was calculated, neither of its temperatures is given as a value. The order's stiffness depends on distant couplings, which stand in for all longer ones, so the Monte Carlo's figure is rough."]}, "run_times": {"this_property": ["r²SCAN+U+rVV10 single point, 15 runs (spin-polarised): from 8 s (16 atoms, 3×3×3 k-mesh) to 30 s (32 atoms, 12 k-points) on 16 vCPUs, summing to 4.6 min.", "UppASD, classical Heisenberg Monte Carlo temperature scan with the model's ground state (2 spins and 14 couplings per cell, supercells of some thousands of spins): 35 s on 16 vCPUs (AMD EPYC).", "Together these used 83 vCPU-minutes."]}}